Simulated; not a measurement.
{"material": "amorphous SiO₂/largely crystalline HfO₂ with an oxide layer of 75% Be and 25% Li", "family": "dipole layers between amorphous silica and largely crystalline hafnia", "design": {"dopant": "Li", "codopant": "Be", "share": 75}, "added_cations_1e14_per_cm2": {"Be": 5.44, "Li": 1.81}, "method": "Learned potentials made this structure. NEP89 quenched the two films, and PET-MAD relaxed them, and then, with every mass set to 25 u, melted the middle of the stack at 5000 K, held it at 3200 K for 4.5 ps, cooled it to 1400 K in 9 ps and then to 100 K, and relaxed it. r²SCAN at 500 eV (PAW, Γ point, dipole correction) then relaxed it for up to 12 steps, towards 0.12 eV/Å. Atoms tagged 0 stayed where the potentials put them, and those tagged 2 moved as one body. The undoped stacks' and crystalline oxides' values were calculated beforehand in the DFT code, with the same PAW files. A threshold shift is the vacuum step of a blank, which is the same stack with a layer of HfO₂, less this stack's.", "check_against_measurements": "This method missed its check: for six elements, differences between mean shifts were 0.32 V off, where 0.25 was allowed and predicting no change gives 0.44. That supports a large change's direction, and not its size. The other quantities are unchecked. No measured shift was compared for Be. No measured shift was compared for Li.", "limits": "There is no silicon channel, gate metal or fixed charge, and the layer was put at the interface by hand. The potentials have no explicit long-range electrostatics. PET-MAD's energies favour large dipoles more than r²SCAN's do, so it probably exaggerates differences between layers. The slab's free faces can set its gap. The melt's height is fixed by an assumed volume for each oxide, which the added thickness mostly repeats.", "note": "This is one small glass. Its step scatters from glass to glass by 0.6 to 1.2 V, depending on the layer, so only the mean of many is a prediction. A state's shares are as the DFT code divides it among the atoms, and another division would give other shares.", "zero_of_the_shifts": "The blank only adds HfO₂ to HfO₂, which should shift nothing, yet its vacuum step lies 0.26 ± 0.05 V from that of the stack with no layer, for an unknown cause. So the zero of these shifts is unsure by about that much, and those from the blank were mostly more negative than the measured ones. This layer's mean shift is negative from the blank and positive from the stack with no layer, so the calculation doesn't show which way it moves a threshold.", "threshold_shift_of_all_cells_V": {"mean": -0.21, "standard_error": 0.079, "cells": 128, "mean_from_the_stack_with_no_layer": 0.055}, "r2SCAN": {"vacuum_step_hafnia_less_silica_eV": -1.198, "slab_gap_eV": 4.515, "highest_filled_state_shares": {"O": 0.95, "Si": 0.0, "Hf": 0.04, "Be": 0.0, "Li": 0.0}, "lowest_empty_state_shares": {"O": 0.41, "Si": 0.0, "Hf": 0.58, "Be": 0.0, "Li": 0.0}, "threshold_shift_V": -0.421, "largest_force_left_eV_per_angstrom": 0.108, "dopants": {"Be": {"effective_coordination_number": 3.12, "oxygen_bond_angstrom": 1.581, "share_of_its_oxygens_on_Si": 0.35, "share_of_its_oxygens_on_Hf": 0.65}, "Li": {"effective_coordination_number": 3.8, "oxygen_bond_angstrom": 1.953, "share_of_its_oxygens_on_Si": 0.86, "share_of_its_oxygens_on_Hf": 0.57}}, "Si_O_Si_bridges": 43, "oxygens_on_one_Si": 11, "O_O_bonds": 0}, "structure_from_the_learned_potentials": {"cell_angstrom": [10.5, 10.5, 28.0], "elements": "O O O O O O Si Si O Si Si O Si Si O O O Si O O O O O Si O Si O O O O O O Si O O Si Si Si O Si O O O O Si O O O Si O O Si Si Si O Si O O O Si O Si O O O Si O O O Si O O O Hf O Hf O O Hf O O O O O Hf Hf O O O O O O Hf O Hf O O O O Hf O O O O O O Hf Hf Hf Hf O O Hf O O O Hf Hf O O O Hf O O O Hf Hf Hf O Hf O O O Hf Hf O O Hf O O O O O Hf Be Li O O Be O O O Be O O Li Be Be Be", "tags": "010010110101110000001111100001100101110110010101000011100010001111111111211221122212122212112112111122211112121122222122212122222121121112112111111111111111111", "positions_angstrom": [[6.141, 8.973, 7.723], [10.457, 3.584, 12.456], [9.391, 1.949, 9.482], [10.166, 5.298, 6.676], [1.011, 7.822, 10.298], [6.963, 2.756, 8.835], [8.337, 3.208, 9.636], [9.791, 8.685, 13.942], [1.742, 6.793, 5.904], [4.812, 8.588, 10.713], [8.683, 5.002, 7.283], [8.551, 0.361, 11.536], [8.846, 3.451, 12.716], [3.972, 8.402, 13.702], [5.403, 3.307, 6.877], [3.148, 7.397, 8.081], [1.824, 9.548, 8.406], [3.17, 6.574, 6.677], [3.683, 3.306, 8.855], [4.172, 9.455, 9.472], [4.168, 0.785, 13.73], [8.869, 2.012, 13.466], [8.84, 7.612, 10.759], [3.345, 3.396, 10.463], [4.306, 6.998, 10.685], [0.199, 6.823, 6.427], [8.494, 9.266, 6.999], [4.538, 7.1, 5.948], [6.724, 8.22, 5.427], [3.466, 2.063, 11.366], [2.122, 10.454, 12.204], [7.877, 6.436, 7.061], [0.592, 8.653, 8.993], [1.844, 4.052, 10.585], [10.077, 9.801, 9.476], [9.0, 0.413, 9.975], [10.322, 7.444, 11.336], [5.448, 0.331, 14.611], [7.638, 0.006, 9.237], [7.309, 7.382, 11.229], [5.728, 9.169, 14.556], [3.407, 5.007, 6.928], [8.854, 4.558, 8.856], [0.067, 5.9, 11.566], [5.357, 8.448, 6.366], [8.162, 4.553, 13.66], [4.016, 9.436, 6.708], [3.407, 8.963, 15.128], [8.147, 7.855, 6.217], [7.968, 3.675, 6.597], [6.979, 1.038, 6.889], [7.304, 10.127, 7.71], [2.964, 1.204, 12.702], [5.226, 5.681, 10.323], [6.665, 0.9, 13.691], [4.506, 4.257, 7.844], [0.11, 7.644, 7.829], [5.345, 5.358, 8.757], [6.404, 8.5, 10.475], [3.329, 9.028, 8.156], [9.567, 7.525, 5.449], [6.842, 2.643, 7.225], [8.131, 3.427, 11.23], [8.527, 9.872, 17.246], [4.556, 9.028, 12.255], [8.151, 0.621, 13.104], [4.419, 4.493, 11.082], [10.489, 7.738, 18.784], [6.745, 5.917, 10.776], [1.001, 4.632, 11.841], [2.487, 7.915, 13.104], [4.678, 6.864, 13.966], [10.491, 3.57, 22.571], [1.793, 3.776, 14.607], [1.746, 5.314, 17.102], [10.489, 10.261, 21.046], [5.24, 9.142, 20.758], [6.888, 5.248, 18.866], [3.422, 9.264, 17.154], [5.239, 6.42, 20.559], [5.24, 3.891, 20.749], [6.987, 3.571, 22.568], [3.559, 5.321, 18.953], [8.739, 9.146, 20.753], [3.598, 4.188, 17.26], [6.989, 5.009, 21.039], [10.492, 6.377, 22.511], [10.487, 1.127, 22.522], [4.701, 6.045, 16.717], [1.738, 9.141, 20.754], [7.349, 2.443, 18.307], [3.59, 4.51, 15.147], [1.738, 7.668, 22.142], [1.796, 7.991, 16.943], [0.075, 4.092, 17.201], [8.74, 3.896, 20.757], [6.81, 0.01, 18.895], [1.82, 2.907, 16.608], [7.235, 7.784, 18.629], [8.635, 5.823, 15.155], [5.247, 1.17, 20.562], [8.739, 6.423, 20.556], [3.486, 8.817, 22.573], [8.495, 4.727, 17.03], [10.453, 4.494, 15.223], [0.26, 9.128, 15.115], [5.345, 6.844, 18.458], [1.739, 2.422, 22.147], [5.354, 1.575, 18.187], [5.239, 7.67, 22.145], [2.046, 5.014, 13.006], [9.377, 7.184, 16.642], [10.491, 5.007, 21.039], [3.49, 6.374, 22.515], [1.744, 6.418, 20.557], [10.488, 8.818, 22.57], [3.489, 10.255, 21.044], [10.463, 9.032, 17.19], [6.988, 6.377, 22.514], [6.99, 8.819, 22.571], [8.74, 1.175, 20.562], [1.757, 1.38, 18.31], [1.741, 3.888, 20.753], [0.038, 10.457, 18.906], [3.49, 3.568, 22.57], [3.49, 5.007, 21.04], [8.738, 7.673, 22.141], [5.241, 2.423, 22.144], [3.492, 1.126, 22.514], [8.712, 0.994, 18.494], [1.735, 1.168, 20.564], [3.631, 0.09, 18.728], [5.583, 8.679, 17.17], [6.99, 10.261, 21.046], [8.75, 6.455, 18.427], [10.292, 2.311, 18.078], [3.501, 2.516, 18.469], [8.74, 2.423, 22.148], [5.51, 3.485, 17.303], [5.255, 0.754, 16.212], [6.994, 1.128, 22.522], [10.442, 5.179, 18.918], [0.111, 8.663, 12.445], [1.798, 6.714, 18.512], [6.169, 8.3, 15.802], [3.339, 6.231, 12.428], [1.71, 10.482, 16.966], [7.136, 7.488, 12.775], [6.281, 7.258, 13.931], [9.501, 7.119, 13.96], [8.625, 9.778, 13.857], [3.567, 7.864, 18.67], [4.401, 5.84, 15.218], [2.045, 2.172, 13.612], [6.913, 6.997, 15.338], [1.755, 8.007, 15.023], [1.69, 9.078, 12.482], [7.074, 9.219, 17.975], [6.991, 3.95, 17.851]]}, "structure_after_r2SCAN": {"cell_angstrom": [10.5, 10.5, 28.0], "elements": "O O O O O O Si Si O Si Si O Si Si O O O Si O O O O O Si O Si O O O O O O Si O O Si Si Si O Si O O O O Si O O O Si O O Si Si Si O Si O O O Si O Si O O O Si O O O Si O O O Hf O Hf O O Hf O O O O O Hf Hf O O O O O O Hf O Hf O O O O Hf O O O O O O Hf Hf Hf Hf O O Hf O O O Hf Hf O O O Hf O O O Hf Hf Hf O Hf O O O Hf Hf O O Hf O O O O O Hf Be Li O O Be O O O Be O O Li Be Be Be", "tags": "010010110101110000001111100001100101110110010101000011100010001111111111211221122212122212112112111122211112121122222122212122222121121112112111111111111111111", "positions_angstrom": [[6.141, 8.973, 7.723], [10.515, 3.541, 12.305], [9.391, 1.949, 9.482], [10.166, 5.298, 6.676], [1.075, 7.817, 10.267], [6.963, 2.756, 8.835], [8.339, 3.205, 9.632], [9.96, 8.707, 13.914], [1.742, 6.793, 5.904], [4.894, 8.584, 10.666], [8.683, 5.002, 7.283], [8.578, 0.348, 11.536], [8.931, 3.442, 12.661], [4.2, 8.405, 13.66], [5.403, 3.307, 6.877], [3.148, 7.397, 8.081], [1.824, 9.548, 8.406], [3.17, 6.574, 6.677], [3.683, 3.306, 8.855], [4.172, 9.455, 9.472], [4.297, 0.815, 13.704], [8.982, 2.022, 13.447], [8.939, 7.605, 10.715], [3.412, 3.401, 10.466], [4.378, 6.996, 10.683], [0.199, 6.823, 6.427], [8.494, 9.266, 6.999], [4.538, 7.1, 5.948], [6.724, 8.22, 5.427], [3.557, 2.06, 11.346], [2.255, 10.44, 12.2], [7.877, 6.436, 7.061], [0.592, 8.653, 8.993], [1.931, 4.079, 10.573], [10.077, 9.801, 9.476], [9.005, 0.413, 9.971], [10.41, 7.45, 11.335], [5.558, 0.329, 14.591], [7.638, 0.006, 9.237], [7.4, 7.374, 11.156], [5.863, 9.179, 14.48], [3.407, 5.007, 6.928], [8.854, 4.558, 8.856], [0.157, 5.915, 11.59], [5.357, 8.448, 6.366], [8.314, 4.576, 13.613], [4.016, 9.436, 6.708], [3.597, 8.956, 15.077], [8.147, 7.855, 6.217], [7.968, 3.675, 6.597], [6.979, 1.038, 6.889], [7.304, 10.127, 7.71], [3.076, 1.205, 12.685], [5.29, 5.675, 10.323], [6.8, 0.924, 13.734], [4.506, 4.257, 7.844], [0.11, 7.644, 7.829], [5.345, 5.358, 8.757], [6.476, 8.456, 10.372], [3.329, 9.028, 8.156], [9.567, 7.525, 5.449], [6.842, 2.643, 7.225], [8.123, 3.405, 11.226], [8.783, 9.844, 17.177], [4.715, 9.058, 12.203], [8.265, 0.625, 13.115], [4.501, 4.482, 11.088], [10.743, 7.727, 18.72], [6.82, 5.903, 10.745], [1.076, 4.63, 11.828], [2.69, 7.907, 13.074], [4.875, 6.833, 13.911], [10.76, 3.568, 22.493], [2.03, 3.786, 14.6], [1.995, 5.299, 16.992], [10.758, 10.258, 20.968], [5.509, 9.14, 20.68], [7.136, 5.231, 18.79], [3.694, 9.274, 17.094], [5.508, 6.418, 20.481], [5.509, 3.888, 20.671], [7.257, 3.568, 22.49], [3.811, 5.313, 18.873], [9.008, 9.143, 20.675], [3.86, 4.164, 17.201], [7.258, 5.006, 20.961], [10.761, 6.374, 22.433], [10.756, 1.124, 22.445], [4.937, 6.029, 16.653], [2.008, 9.138, 20.676], [7.606, 2.431, 18.254], [3.847, 4.483, 15.07], [2.008, 7.666, 22.065], [2.049, 7.989, 16.886], [0.307, 4.079, 17.146], [9.01, 3.893, 20.679], [7.067, -0.013, 18.818], [2.065, 2.889, 16.571], [7.503, 7.774, 18.554], [8.883, 5.802, 15.108], [5.516, 1.167, 20.484], [9.009, 6.42, 20.478], [3.756, 8.814, 22.495], [8.742, 4.712, 16.983], [10.67, 4.489, 15.161], [0.477, 9.123, 15.056], [5.608, 6.844, 18.382], [2.009, 2.419, 22.07], [5.589, 1.566, 18.179], [5.508, 7.667, 22.068], [2.13, 5.006, 12.99], [9.641, 7.156, 16.574], [10.761, 5.004, 20.962], [3.759, 6.371, 22.437], [2.013, 6.415, 20.479], [10.757, 8.815, 22.492], [3.758, 10.252, 20.967], [10.734, 9.024, 17.14], [7.258, 6.374, 22.436], [7.259, 8.816, 22.494], [9.01, 1.173, 20.484], [2.005, 1.378, 18.242], [2.01, 3.886, 20.675], [0.298, 10.453, 18.828], [3.76, 3.565, 22.492], [3.76, 5.004, 20.962], [9.008, 7.67, 22.063], [5.51, 2.42, 22.066], [3.761, 1.123, 22.436], [8.964, 0.983, 18.415], [2.005, 1.166, 20.487], [3.894, 0.088, 18.679], [5.857, 8.655, 17.075], [7.259, 10.258, 20.969], [9.005, 6.45, 18.364], [10.534, 2.296, 18.006], [3.745, 2.517, 18.435], [9.009, 2.42, 22.07], [5.763, 3.454, 17.244], [5.353, 0.699, 16.203], [7.263, 1.126, 22.444], [10.721, 5.171, 18.844], [0.26, 8.682, 12.415], [2.063, 6.694, 18.424], [6.394, 8.286, 15.682], [3.422, 6.231, 12.402], [1.977, 10.478, 16.908], [7.257, 7.518, 12.703], [6.481, 7.076, 13.848], [9.641, 7.146, 13.898], [8.794, 9.803, 13.872], [3.836, 7.859, 18.593], [4.623, 5.82, 15.165], [2.152, 2.182, 13.581], [7.127, 6.959, 15.25], [1.976, 8.0, 14.977], [1.858, 9.053, 12.467], [7.347, 9.207, 17.885], [7.24, 3.928, 17.794]]}, "run_times": ["melt and quench of 2 cells with the learned potential PET-MAD, 64 runs (159 atoms): 2,230 to 5,603 s each on 4 vCPUs (AMD EPYC, Intel Xeon).", "r²SCAN relaxation, 128 runs (159 atoms): 107 to 1,411 s each on 16 vCPUs (AMD EPYC, Intel Xeon).", "HSE06 single point, 4 runs (159 atoms): 487 to 757 s each on 16 vCPUs (AMD EPYC, Intel Xeon)."]}